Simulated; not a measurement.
{"formula": "Ba2AgUS5", "space_group": "Cmc2_1", "property": "effective masses", "method": {"name": "r²SCAN+rVV10 without spin–orbit coupling or phonons, as the bare bands' conductivity masses, averaged over each edge's carriers at 300 K", "program": "The DFT code and BoltzTraP2 26.3.1"}, "notes": ["A carrier's mass is the harmonic mean over directions.", "The distance to the next band is the least at one k-point, among the states within 0.1 eV of the edge.", "The moments are held in their order, which a real crystal may have lost at 300 K. Another order, even of nearly the same energy, can halve or double a heavy mass.", "Values are capped at 50 mₑ. A heavier mass is only rough, and the interpolation's noise can make it far too light.", "In reality an actinide's 5f bands are much changed by spin–orbit coupling and by correlation, which are left out, so the figures for any edge that is made of them are only a rough guide.", "The remaining notes are on the crystal's structure and ground state.", "A partly filled 5f shell has several states in r²SCAN, and a calculation can end in one that is up to 0.1 eV per atom above the lowest, with another gap and another ranking of the magnetic orders.", "The ground state's moments on uranium are the spins alone, without the orbital moments that spin–orbit coupling brings. The real moments on uranium, and their order, may be quite different, or they may vanish.", "r²SCAN puts the filled 5f levels of uranium too high and the empty ones too low, so the real gap may be much wider than r²SCAN's.", "With spin–orbit coupling a gap in r²SCAN+rVV10 is usually too narrow, so it needn't be nearer the real one than the gap without.", "r²SCAN+rVV10 can choose the wrong magnetic order, or give one to a crystal that really has none."], "caution": "Some of these results are doubtful; see the notes after them.", "values": {"electron_mass_mₑ": 13, "electron_masses_by_direction_mₑ": {"along a": 7.3, "along c": 11, "along b": "over 50"}, "electron_density_of_states_mass_mₑ": 8.9, "effective_density_of_conduction_states_at_300_K_per_cm3": 6.7e+20, "distance_to_the_next_conduction_band_of_its_spin_eV": 0.0, "hole_mass_mₑ": 2.2, "hole_masses_by_direction_mₑ": {"along c": 1.3, "along a": 1.7, "along b": 27}, "hole_density_of_states_mass_mₑ": 3.9, "effective_density_of_valence_states_at_300_K_per_cm3": 1.9e+20, "distance_to_the_next_valence_band_of_its_spin_eV": 0.06}, "structure": {"cell": {"a": 4.165, "b": 17.827, "c": 12.699}, "sites": [["Ag", "4a", 0, 0.0567, 0], ["Ba", "4a", 0, 0.379, 0.1271], ["Ba", "4a", 0, 0.3932, 0.7533], ["U", "4a", 0, 0.2962, 0.426], ["S", "4a", 0, 0.0031, 0.6739], ["S", "4a", 0, 0.1524, 0.4369], ["S", "4a", 0, 0.1998, 0.064], ["S", "4a", 0, 0.2131, 0.7903], ["S", "4a", 0, 0.4357, 0.3898]], "relaxed_in": "r²SCAN+rVV10", "starting_structure": "a calculated one from the Alexandria database"}, "ground_state": {"method": "r²SCAN+rVV10", "program": "dft", "energy_above_hull_meV_per_atom": 23, "magnetic_order": "antiferromagnetic"}, "notes_on_the_results": {"notes": ["Electrons: 7.27 mₑ along a, 10.6 along c and 450 along b, with a harmonic mean of 12.8. Their density-of-states mass, with all bands and valleys, is 8.93 mₑ. At the edge's own wavevector, the next band of its spin lies 0.09 eV higher. Among the states within 0.1 eV of the edge, that vertical distance falls to zero.", "The gap of these bands, 0.50 eV, is well under HSE06's, 1.43, so their edges may be other states than the real ones, or have other shapes.", "The magnetic cell is twice as large as the crystal's primitive cell. That folds the bands, so the next band can be the same one, brought from another wavevector.", "The remaining notes are on the crystal's structure and ground state.", "The ground state's band edges weren't searched for again with spin–orbit coupling, so its gap with that may be too wide."], "on_the_method": {"known_error": "We have no test on magnets or on bands as narrow as its electrons', whose masses depend strongly on the functional, and whose real carriers often hop as small polarons."}}, "run_times": {"this_property": ["r²SCAN+rVV10 single point with band energies, 11 runs (36 atoms, 72 k-points, spin-polarised): from 2.4 min (bands at 1 k-point) to 12 min (bands at 160 k-points) on 16 vCPUs (Intel Xeon), summing to 83 min.", "BoltzTraP2, band interpolation and Boltzmann transport (36 atoms, 18 bands, 674 irreducible k-points): 13 s on 4 vCPUs (AMD EPYC).", "Together these used 22 vCPU-hours."]}}